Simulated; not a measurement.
{"formula": "RbAgTc2O8", "space_group": "C2/m", "property": "spin–orbit splittings at the band edges", "method": {"name": "r²SCAN with spin–orbit coupling", "program": "dft", "known_error": "In our tests on 11 semiconductors with no atom heavier than tellurium, r²SCAN's split-off energies were typically 5% under the measured ones (in Carrier and Wei, arXiv:cond-mat/0403409), while its gaps are usually too narrow, and its spin splittings have had only one test against measurement (Sakano et al., arXiv:1205.3005)."}, "notes": ["The bands, and so the gap, were made self-consistent with spin–orbit coupling, with no atom moved.", "The crystal has an inversion, which with time reversal keeps every level twofold, so no band's spins are split.", "Coordinates of k are in the reciprocal axes of the conventional cell.", "The remaining notes are on the crystal's structure and ground state.", "r²SCAN puts Cu's and Ag's filled d levels too high, so such a compound's gap is typically 0.8 to 1.5 eV too narrow, and can close."], "caution": "The crystal's structure or ground state is in some doubt; see the notes after the results.", "values": {"r²SCAN_gap_without_the_coupling_eV": 2.17, "r²SCAN_gap_with_the_coupling_eV": 2.14, "valence_top_at": "zone-boundary point k = (0.5, 0.5, 0)", "conduction_bottom_at": "zone-boundary point k = (0.5, 0.5, −0.5)", "valence_spin_splitting_meV": 0, "valence_spin_splitting_coefficient_α_eV_Å": 0, "conduction_spin_splitting_meV": 0, "conduction_spin_splitting_coefficient_α_eV_Å": 0}, "structure": {"cell": {"a": 10.53, "b": 5.789, "c": 7.222, "beta": 113.66}, "sites": [["Rb", "2a", 0, 0, 0], ["Ag", "2d", 0, 0.5, 0.5], ["Tc", "4i", 0.2149, 0, 0.6773], ["O", "4i", 0.1611, 0, 0.4201], ["O", "4i", 0.3924, 0, 0.7854], ["O", "8j", 0.1492, 0.2411, 0.7484]], "relaxed_in": "r²SCAN", "starting_structure": "a calculated one from the Alexandria database"}, "ground_state": {"method": "r²SCAN", "program": "dft", "energy_above_hull_meV_per_atom": 30, "magnetic_order": "none"}, "notes_on_the_results": {"notes": ["Without the coupling, neither edge is a threefold level that lies clear of the other bands, so no split-off energy is given.", "The remaining notes are on the crystal's structure and ground state.", "The crystal's relaxation moved far from the starting structure."]}, "run_times": {"this_property": ["r²SCAN+SOC single point with band energies (12 atoms, 48 k-points, with a search for the band edges over many further k-points): 10 s on 16 vCPUs (AMD EPYC)."]}}